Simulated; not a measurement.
{"formula": "CeAl2", "space_group": "Fd-3m", "property": "the elastic constants, and the bulk, shear and Young's moduli", "method": {"name": "small strains, starting from the crystal as relaxed in rVV10", "program": "VASP 6.6.1", "run_in": "rVV10", "as_run": ["VASP strained the relaxed crystal, in rVV10."], "in_general": "The cell is strained slightly along each independent direction, its atoms are relaxed, and the elastic constants are read from the stresses, in the ground state's own method and magnetic order. The moduli are Hill's means for a dense polycrystal at 0 K. They say how a perfect crystal gives at first, and nothing of when it yields or breaks. Our DFT code, VASP or ABINIT gives the forces and stresses, and our own scripts fit the constants to them. Outside our DFT code they also relax the atoms, and they correct VASP's stress for its cutoff."}, "notes": ["VASP strained the relaxed crystal, in rVV10."], "values": {"bulk_modulus_in_GPa": 70, "shear_modulus_in_GPa": 49, "Young's_modulus_in_GPa": 119}, "structure": {"origin_choice": 2, "cell": {"a": 7.973}, "sites": [["Ce", "8a", 0.125, 0.125, 0.125], ["Al", "16d", 0.5, 0.5, 0.5]], "relaxed_in": "rVV10", "starting_structure": "a measured one from the Crystallography Open Database"}, "notes_on_the_results": {"notes": ["Elastic constants in GPa (atoms relaxed under strains of about 2%): C₁₁ = 144, C₁₂ = 33.5, C₄₄ = 45.2.", "A polycrystal, by Hill's mean: bulk modulus 70.2 GPa, shear modulus 48.9 GPa, Young's modulus 119 GPa, Poisson's ratio 0.22."]}, "run_times": {"this_calculation": ["The learned potential PET-OMat, finite-difference Hessian to precondition DFT's relaxation, 3 runs (6 atoms): 1 to 12 s each on 4 vCPUs (AMD EPYC), summing to 23 s.", "VASP, rVV10 relaxation in a fixed cell for the elastic constants, 3 runs (6 atoms, 12×12×12 k-mesh, spin-polarised): from 2.6 min (1 step) to 44 min (4 steps) on 16 vCPUs (AMD EPYC), summing to 55 min.", "Together these used 15 vCPU-hours."]}}